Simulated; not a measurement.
{"formula": "Ba2Ge5Si3O18", "space_group": "P-6", "property": "spin–orbit splittings at the band edges", "method": {"name": "r²SCAN with spin–orbit coupling", "program": "dft", "known_error": "In our tests on 11 semiconductors with no atom heavier than tellurium, r²SCAN's split-off energies were typically 5% under the measured ones (in Carrier and Wei, arXiv:cond-mat/0403409), while its gaps are usually too narrow, and its spin splittings have had only one test against measurement (Sakano et al., arXiv:1205.3005)."}, "notes": ["The bands, and so the gap, were made self-consistent with spin–orbit coupling, with no atom moved.", "Coordinates of k are in the reciprocal axes of the conventional cell.", "The remaining notes are on the crystal's structure and ground state.", "The gap in r²SCAN is typically 20 to 30% too narrow, by our tests."], "values": {"r²SCAN_gap_without_the_coupling_eV": 4.15, "r²SCAN_gap_with_the_coupling_eV": 4.16, "valence_top_at": "near k = (0.04, 0.46, 0)", "conduction_bottom_at": "Γ", "valence_spin_splitting_meV": 1, "valence_spin_splitting_coefficient_α_eV_Å": "under 0.05", "conduction_spin_splitting_meV": 0, "conduction_spin_splitting_coefficient_α_eV_Å": "under 0.05"}, "structure": {"cell": {"a": 6.692, "c": 9.763}, "sites": [["Ba", "2g", 0, 0, 0.2532], ["Ge", "2h", "1/3", "2/3", 0.2579], ["Ge", "3j", 0.4496, 0.0247, 0], ["Si", "3k", 0.457, 0.4153, 0.5], ["O", "3j", 0.3845, 0.2518, 0], ["O", "3k", 0.4105, 0.1481, 0.5], ["O", "6l", 0.0987, 0.6666, 0.3628], ["O", "6l", 0.1152, 0.4237, 0.1487]], "relaxed_in": "r²SCAN", "starting_structure": "a calculated one from the Materials Project"}, "ground_state": {"method": "r²SCAN", "program": "dft", "energy_above_hull_meV_per_atom": 12, "magnetic_order": "none"}, "notes_on_the_results": {"notes": ["Without the coupling, neither edge is a threefold level that lies clear of the other bands, so no split-off energy is given.", "Spins at the valence edge: the band's two branches lie within 1 meV of each other. Near M they have no splitting that is linear in k, or one with a coefficient under 0.05 eV Å. The fit gives about 0.012, which is too small to be resolved here.", "Spins at the conduction edge: the band's two branches lie within 1 meV of each other. Near Γ they have no splitting that is linear in k, or one with a coefficient under 0.05 eV Å."]}, "run_times": {"this_property": ["r²SCAN+SOC single point with band energies (28 atoms, 48 k-points, with a search for the band edges over many further k-points): 75 s on 16 vCPUs (AMD EPYC)."]}}